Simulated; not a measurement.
{"material": "amorphous Al₇₀Sr₃₀ oxide", "family": "amorphous high-κ oxides", "design": {"base": "Al", "second": "Sr", "second_percent": 30, "third": null, "third_percent": 0, "fourth": null, "fourth_percent": 0, "nitrogen": 0}, "nominal_atomic_percent": {"Al": 29.79, "O": 57.45, "Sr": 12.77}, "method": "The learned potential PET-MAD-S 1.6 cooled 6 melts of about 101 atoms (starting temperature 3500 to 4000 K) at 76 to 89 K/ps, with its pressure corrected to DFT's, to 45% of their starting temperature, and then to 300 K in a few ps. r²SCAN+rVV10 then relaxed each glass's atoms and volume at 0 K. Springs kept the hot anions from pairing. So fast a quench leaves more disorder than a real glass has, and the composition may really crystallise or unmix. VASP then calculated the cells in r²SCAN+rVV10 at one k-point, without spin. A learned potential proposes how the ions follow a strain or a field, and directions in which it slides are pinned. That can leave one cell's modulus a fifth too high. The moduli are Voigt's averages, an upper bound. Neighbours are counted within 1.32 times the cation's usual distance to its three nearest anions, and their means are over the cations. The mean bond length averages each kind of bond's median. The formation energy is from the elements' crystals and molecules, with no correction. The electrons' responses are plain r²SCAN's. The spectrum is of independent electrons on a finer mesh, with the empty bands raised by HSE06's shift. Tauc's line is fitted where α is 30,000 to 200,000 per cm, and no gap is given where it ends well below the cells' lowest transitions. The index is at 633 nm, from ε∞ in a finite field, with that spectrum's dispersion.", "check_against_measurements": {"summary": "Against measurements on dense films and bulk glasses of oxides and oxynitrides, this method's mean error, and its root-mean-square error in a change, were: density 1% low and 5% (45 cases); Young's modulus 18% low and 21% (29 cases); index 1% high and 3% (34 cases); dielectric constant κ 3% low and 37% (76 cases); Tauc gap 13% low and 23% (31 cases, and 1 with no value). Over amorphous materials of all sorts, they were 1% high and 2% for 50 bond lengths, and 1% high and 13% for 53 coordination numbers. No formation energy or thermal conductivity was compared.", "properties": {"density": {"bar": "met", "least_change_taken_as_resolved": "12%"}, "Young's modulus": {"bar": "missed, with an error in a change of 21% (23% among films), against a bar of 11% and 64% for predicting no change", "least_change_taken_as_resolved": "26%"}, "refractive index": {"bar": "missed, with an error in a change of 4.1% among films, against a bar of 3.5% and 19% for predicting no change", "least_change_taken_as_resolved": "7%"}, "dielectric constant κ": {"bar": "missed, with an error in a change of 37% (45% among films), against a bar of 15% and 90% for predicting no change", "least_change_taken_as_resolved": "57%"}, "Tauc gap": {"bar": "missed, with an error in a change of 23%, against a bar of 9% and 39% for predicting no change", "least_change_taken_as_resolved": "26%"}, "mean bond length": {"bar": "missed, with an error in a change of 2.7% among films, against a bar of 2% and 22% for predicting no change", "least_change_taken_as_resolved": "4%"}, "mean coordination number": {"bar": "missed, with an error in a change of 13% (15% among films), against a bar of 10% and 69% for predicting no change", "least_change_taken_as_resolved": "17%"}}}, "density_g_per_cm3": {"mean": 3.541, "standard_error": 0.019, "cells": 6}, "youngs_modulus_gpa": {"mean": 100.417, "standard_error": 2.835, "cells": 6}, "refractive_index": {"mean": 1.681, "standard_error": 0.005, "cells": 4}, "static_dielectric_constant": {"mean": 9.659, "standard_error": 0.363, "cells": 4}, "tauc_gap_ev": {"mean": 5.295, "standard_error": 0.022, "cells": 4}, "mean_coordination": {"mean": 5.051, "standard_error": 0.042, "cells": 6}, "mean_bond_length_angstrom": {"mean": 2.115, "standard_error": 0.004, "cells": 6}, "formation_energy_ev_per_atom": {"mean": -3.261, "standard_error": 0.004, "cells": 6}, "neighbours": {"Al": {"O": {"number": 4.233, "median_distance_angstrom": 1.777}}, "O": {"Al": {"number": 2.196, "median_distance_angstrom": 1.777}, "Sr": {"number": 1.545, "median_distance_angstrom": 2.596}}, "Sr": {"O": {"number": 6.961, "median_distance_angstrom": 2.596}}}, "spectrum": {"note": "Near and below the gap it includes the defect states that so fast a quench leaves.", "photon_energy_ev": [4.3, 4.8, 5.3, 5.8, 6.3, 6.8, 7.3, 7.8, 8.3], "epsilon_2": [0.0, 0.0, 0.018, 0.068, 0.226, 0.443, 0.677, 0.971, 1.339]}, "notes_on_the_results": {"remarks": ["HSE06's highest filled and lowest empty levels at Γ, which may be a defect's, lie 4.90, 4.97, 5.20, 5.23 eV apart in the cells. It puts the six levels on each side of the gap 1.12 eV further apart, on average, than r²SCAN does.", "Tauc's line is fitted to the cells' mean r²SCAN spectrum of independent electrons, raised by that much, where α is 30,000 to 200,000 cm⁻¹. α first reaches 10,000 cm⁻¹ at 5.80 eV and 100,000 cm⁻¹ at 7.05 eV.", "The cells' own indices are 1.684, 1.676, 1.672, 1.694, and those cells' mean density is 3.540 g/cm³."]}, "run_times": ["melt and quench on the learned potential PET-MAD-S 1.6 (with VASP's single points, to correct its pressure), 6 runs (99 to 101 atoms): 5,069 to 7,021 s each on 4 vCPUs (AMD EPYC).", "r²SCAN+rVV10 relaxation in VASP, 6 runs (99 to 101 atoms): 254 to 1,043 s each on 16 vCPUs (AMD EPYC).", "r²SCAN response to a field in VASP, 4 runs (101 atoms): 676 to 1,457 s each on 16 vCPUs (AMD EPYC, Intel Xeon).", "r²SCAN+rVV10 force constants in VASP, 4 runs (101 atoms): 558 to 735 s each on 16 vCPUs (AMD EPYC).", "r²SCAN+rVV10 elastic constants in VASP, 6 runs (99 to 101 atoms): 928 to 1,459 s each on 16 vCPUs (AMD EPYC).", "HSE06 levels in VASP, 4 runs (101 atoms): 127 to 290 s each on 16 vCPUs (AMD EPYC).", "r²SCAN optical spectrum in VASP, 4 runs (101 atoms): 569 to 758 s each on 16 vCPUs (AMD EPYC)."]}